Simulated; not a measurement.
{"formula": "LaRhIr", "space_group": "Imma", "property": "Mössbauer parameters", "of": {"nucleus": "193Ir"}, "method": {"name": "r²SCAN", "program": "dft", "known_error": "These runs use's own PAW data, which differ from the ground state's."}, "notes": ["Spin–orbit coupling is left out, which can move the gradients at and beside Ir. In our tests it moved some heavy elements' by next to nothing, and Bi's in Bi₂Se₃ by over half."], "values": {"sites": {"Ir": {"isomer_shift_mm_per_s": 1.32, "quadrupole_splitting_mm_per_s": -3.85, "Vzz_1e21_V_per_m2": -24.9, "asymmetry": 0.14, "Vzz_axis": "at 31° to its shortest bond (to Ir)"}}}, "structure": {"cell": {"a": 5.406, "b": 5.431, "c": 7.706}, "sites": [["La", "4e", 0, 0.25, 0.6241], ["Rh", "4a", 0, 0, 0], ["Ir", "4c", 0.25, 0.25, 0.25]], "relaxed_in": "r²SCAN", "starting_structure": "a calculated one from the Open Quantum Materials Database"}, "ground_state": {"method": "r²SCAN", "program": "dft", "energy_above_hull_meV_per_atom": 0, "magnetic_order": "none"}, "notes_on_the_results": {"notes": ["The parameters are for atoms at rest. Velocities are for the γ ray of 73 keV. The splitting has the sign of eQVzz, for the ground level's tabulated quadrupole moment Q of +751 mb (Stone, IAEA, INDC(NDS)-0833, 2021).", "By Löwdin's projections in the DFT code, Ir's d orbitals hold 7.99 electrons, and dxy + dx²−y² − (dxz + dyz)/2 − dz² is +0.24, with z along the axis of Vzz. These counts move charge from anions to cations, so they compare only between sites with like neighbours, and to about 0.03 electron. A positive imbalance makes Vzz more positive, but uneven p orbitals, which aren't counted, often outweigh it.", "The isomer shift is against Ir metal, from the density at the nucleus by a straight line that is fitted to the measured shifts of 7 sites. So few sites make the known error itself unsure, and five of them are complex ions, which we calculated in salts of our own choice."]}, "run_times": {"this_property": ["r²SCAN single point with electric field gradients (6 atoms, 15×15×15 k-mesh): 84 s on 4 vCPUs (Intel Xeon).", "r²SCAN single point with electric field gradients on a coarser k-mesh as a check (6 atoms, 12×12×12 k-mesh): 51 s on 4 vCPUs (Intel Xeon).", "r²SCAN single point (6 atoms, 9×9×9 k-mesh): 25 s on 4 vCPUs (AMD EPYC).", "Together these used 11 vCPU-minutes."]}}